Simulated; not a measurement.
{"material": "amorphous SiO₂/largely crystalline HfO₂ with an oxide layer of 50% Al and 50% Ca", "family": "dipole layers between amorphous silica and largely crystalline hafnia", "design": {"dopant": "Ca", "codopant": "Al", "share": 50}, "added_cations_1e14_per_cm2": {"Al": 3.63, "Ca": 3.63}, "method": "Learned potentials made this structure. NEP89 quenched the two films, and PET-MAD relaxed them, and then, with every mass set to 25 u, melted the middle of the stack at 5000 K, held it at 3200 K for 4.5 ps, cooled it to 1400 K in 9 ps and then to 100 K, and relaxed it. r²SCAN at 500 eV (PAW, Γ point, dipole correction) then relaxed it for up to 12 steps, towards 0.12 eV/Å. Atoms tagged 0 stayed where the potentials put them, and those tagged 2 moved as one body. The undoped stacks' and crystalline oxides' values were calculated beforehand in the DFT code, with the same PAW files. A threshold shift is the vacuum step of a blank, which is the same stack with a layer of HfO₂, less this stack's.", "check_against_measurements": "This method missed its check: for six elements, differences between mean shifts were 0.32 V off, where 0.25 was allowed and predicting no change gives 0.44. That supports a large change's direction, and not its size. The other quantities are unchecked. Measured with Al alone, in other stacks: +40 mV for each 10¹⁴/cm² (Suarez-Segovia et al., IEEE Electron Device Letters), and +0.12 V for 0.56 nm of its oxide (Zheng et al., IEEE Transactions on Electron Devices, 2022). No measured shift was compared for Ca.", "limits": "There is no silicon channel, gate metal or fixed charge, and the layer was put at the interface by hand. The potentials have no explicit long-range electrostatics. PET-MAD's energies favour large dipoles more than r²SCAN's do, so it probably exaggerates differences between layers. The slab's free faces can set its gap. The melt's height is fixed by an assumed volume for each oxide, which the added thickness mostly repeats.", "note": "This is one small glass. Its step scatters from glass to glass by 0.6 to 1.2 V, depending on the layer, so only the mean of many is a prediction. A state's shares are as the DFT code divides it among the atoms, and another division would give other shares.", "zero_of_the_shifts": "The blank only adds HfO₂ to HfO₂, which should shift nothing, yet its vacuum step lies 0.26 ± 0.05 V from that of the stack with no layer, for an unknown cause. So the zero of these shifts is unsure by about that much, and those from the blank were mostly more negative than the measured ones.", "threshold_shift_of_all_cells_V": {"mean": -0.407, "standard_error": 0.08, "cells": 128, "mean_from_the_stack_with_no_layer": -0.143}, "r2SCAN": {"vacuum_step_hafnia_less_silica_eV": -1.474, "slab_gap_eV": 4.366, "highest_filled_state_shares": {"O": 0.95, "Si": 0.04, "Hf": 0.0, "Ca": 0.0, "Al": 0.01}, "lowest_empty_state_shares": {"O": 0.4, "Si": 0.0, "Hf": 0.59, "Ca": 0.0, "Al": 0.0}, "threshold_shift_V": 0.458, "largest_force_left_eV_per_angstrom": 0.078, "dopants": {"Al": {"effective_coordination_number": 4.45, "oxygen_bond_angstrom": 1.805, "share_of_its_oxygens_on_Si": 0.44, "share_of_its_oxygens_on_Hf": 0.61}, "Ca": {"effective_coordination_number": 5.21, "oxygen_bond_angstrom": 2.357, "share_of_its_oxygens_on_Si": 0.5, "share_of_its_oxygens_on_Hf": 0.6}}, "Si_O_Si_bridges": 40, "oxygens_on_one_Si": 16, "O_O_bonds": 0}, "structure_from_the_learned_potentials": {"cell_angstrom": [10.5, 10.5, 29.0], "elements": "O Si O O O Si Si Si Si O O Si O O O O Si O O O O O O Si O Si O O O O O Si O O O O Si O O Si O O Si O Si Si O O O Si Si Si Si O Si Si O Si O O O Si Si O O O O O O O O O O Hf O O O Hf Hf Hf O O O Hf O O O O Hf Hf Hf Hf O Hf Hf O O O O O Hf Hf O O O Hf Hf Hf O O O O O O O Hf O O O O O O O Hf O O Hf Hf Hf O O Hf O O O O Hf O O O O O O Hf Ca O Al Al O O O Al O Al Ca O O Ca O Ca O O", "tags": "100111011111110000011000110101110111101010111000010100011101000001110001222211122121211111112122112221212221222211121112211212122111221122112212111111111111111111", "positions_angstrom": [[3.732, 6.251, 13.014], [4.524, 10.298, 6.064], [1.972, 4.996, 6.61], [3.429, 0.182, 10.039], [4.346, 2.704, 10.323], [2.558, 5.073, 12.892], [3.104, 3.962, 7.18], [10.466, 6.491, 13.489], [5.77, 9.311, 11.163], [1.823, 10.077, 12.436], [8.865, 6.501, 13.231], [0.693, 9.051, 12.061], [3.586, 1.547, 12.584], [7.498, 3.429, 10.902], [4.598, 0.019, 7.702], [3.506, 0.895, 5.401], [0.924, 6.164, 7.075], [7.426, 4.479, 6.457], [9.435, 8.549, 8.774], [9.882, 6.15, 17.649], [7.338, 9.13, 11.608], [1.912, 10.171, 7.006], [0.801, 6.593, 8.644], [9.848, 1.529, 6.408], [0.976, 5.439, 12.774], [4.965, 6.597, 11.96], [3.828, 8.836, 5.84], [7.906, 1.189, 12.33], [4.62, 3.964, 6.513], [0.075, 5.964, 15.047], [4.677, 5.577, 10.706], [10.426, 7.56, 9.657], [3.237, 8.404, 8.359], [7.016, 3.25, 13.486], [4.753, 8.215, 11.766], [6.441, 6.559, 12.622], [4.106, 1.269, 11.065], [7.57, 10.186, 7.657], [9.562, 3.286, 12.736], [2.565, 8.672, 6.884], [9.749, 9.794, 12.182], [9.697, 3.078, 6.815], [8.11, 2.875, 12.32], [5.545, 9.108, 9.586], [4.663, 9.372, 15.419], [2.15, 1.126, 6.284], [9.974, 0.565, 7.722], [9.91, 5.659, 6.691], [6.497, 2.114, 7.044], [3.792, 4.275, 10.214], [7.138, 0.727, 6.474], [8.443, 10.396, 11.519], [8.919, 4.444, 7.163], [8.658, 4.427, 8.782], [4.135, 9.626, 8.987], [7.336, 4.525, 9.697], [5.469, 0.393, 11.5], [10.479, 6.96, 16.359], [6.092, 4.233, 8.659], [3.336, 10.223, 14.915], [2.488, 2.455, 7.18], [8.942, 10.105, 8.54], [6.124, 3.7, 7.116], [1.508, 7.546, 6.401], [8.492, 1.073, 5.629], [7.195, 5.99, 10.27], [8.657, 0.291, 9.98], [9.555, 6.855, 10.79], [3.309, 4.565, 8.646], [6.03, 0.002, 5.528], [0.724, 1.404, 5.551], [2.74, 4.25, 11.5], [3.539, 2.7, 21.781], [5.289, 3.817, 22.062], [0.043, 5.227, 21.58], [5.283, 5.188, 23.531], [1.538, 6.534, 19.355], [7.087, 0.327, 19.398], [7.132, 5.281, 19.398], [7.042, 1.234, 23.172], [7.04, 10.477, 21.59], [8.758, 9.33, 19.982], [1.788, 10.437, 23.544], [7.01, 3.796, 15.449], [7.037, 7.951, 21.773], [5.209, 9.285, 19.844], [1.888, 9.22, 20.02], [7.233, 4.186, 17.666], [2.019, 0.701, 16.566], [3.442, 0.247, 19.55], [10.469, 5.299, 19.417], [3.957, 5.754, 15.658], [3.528, 5.228, 21.581], [8.779, 2.742, 17.971], [8.793, 3.815, 22.065], [8.786, 5.19, 23.532], [0.386, 1.094, 17.613], [5.235, 4.519, 19.784], [8.795, 10.438, 23.542], [5.29, 10.438, 23.545], [5.287, 9.068, 22.072], [3.392, 5.513, 19.37], [3.536, 10.476, 21.588], [5.033, 9.992, 16.861], [0.042, 2.7, 21.783], [3.533, 6.479, 23.166], [1.79, 3.818, 22.069], [0.065, 10.478, 19.471], [0.041, 10.478, 21.584], [0.036, 7.952, 21.776], [5.293, 2.38, 23.592], [1.782, 7.631, 23.596], [8.712, 3.972, 19.828], [3.694, 7.366, 18.63], [1.712, 1.316, 19.86], [3.541, 1.231, 23.172], [5.87, 5.502, 15.331], [8.773, 6.536, 19.802], [1.491, 1.484, 14.756], [1.792, 2.38, 23.599], [5.288, 7.628, 23.594], [0.955, 8.489, 10.554], [0.076, 8.802, 18.319], [7.035, 6.481, 23.161], [7.146, 1.599, 17.888], [7.032, 5.226, 21.576], [5.343, 8.388, 18.062], [8.788, 9.068, 22.068], [0.042, 1.229, 23.172], [8.997, 1.289, 19.498], [3.721, 4.922, 17.413], [8.706, 7.978, 18.35], [7.044, 2.702, 21.778], [8.783, 7.63, 23.593], [5.142, 1.281, 19.554], [1.965, 4.03, 19.853], [1.786, 9.068, 22.069], [3.535, 7.951, 21.782], [7.232, 9.342, 18.013], [2.658, 9.76, 17.814], [1.786, 5.188, 23.543], [8.791, 2.381, 23.599], [6.687, 6.874, 18.213], [0.036, 6.482, 23.166], [5.819, 1.253, 13.786], [0.199, 3.654, 18.155], [2.473, 0.623, 13.589], [1.86, 8.125, 18.412], [4.469, 7.765, 15.844], [0.633, 7.932, 13.25], [5.874, 9.491, 14.371], [8.032, 6.611, 11.642], [5.623, 2.543, 15.666], [1.539, 2.66, 18.72], [5.176, 2.789, 17.89], [1.503, 7.421, 16.677], [9.133, 7.907, 16.157], [0.196, 3.408, 14.588], [2.766, 4.533, 14.43], [7.202, 7.528, 14.653], [8.858, 3.058, 15.931], [2.91, 2.077, 17.666]]}, "structure_after_r2SCAN": {"cell_angstrom": [10.5, 10.5, 29.0], "elements": "O Si O O O Si Si Si Si O O Si O O O O Si O O O O O O Si O Si O O O O O Si O O O O Si O O Si O O Si O Si Si O O O Si Si Si Si O Si Si O Si O O O Si Si O O O O O O O O O O Hf O O O Hf Hf Hf O O O Hf O O O O Hf Hf Hf Hf O Hf Hf O O O O O Hf Hf O O O Hf Hf Hf O O O O O O O Hf O O O O O O O Hf O O Hf Hf Hf O O Hf O O O O Hf O O O O O O Hf Ca O Al Al O O O Al O Al Ca O O Ca O Ca O O", "tags": "100111011111110000011000110101110111101010111000010100011101000001110001222211122121211111112122112221212221222211121112211212122111221122112212111111111111111111", "positions_angstrom": [[3.604, 6.183, 12.961], [4.524, 10.298, 6.064], [1.972, 4.996, 6.61], [3.41, 0.17, 10.024], [4.376, 2.674, 10.296], [2.418, 5.012, 12.761], [3.104, 3.962, 7.18], [10.373, 6.422, 13.335], [5.719, 9.25, 11.151], [1.756, 10.059, 12.382], [8.767, 6.513, 13.157], [0.657, 8.991, 12.053], [3.566, 1.516, 12.548], [7.49, 3.301, 10.826], [4.598, 0.019, 7.702], [3.506, 0.895, 5.401], [0.924, 6.164, 7.075], [7.426, 4.479, 6.457], [9.435, 8.549, 8.774], [9.703, 5.849, 17.426], [7.294, 9.036, 11.584], [1.912, 10.171, 7.006], [0.801, 6.593, 8.644], [9.848, 1.529, 6.408], [0.881, 5.455, 12.514], [4.86, 6.564, 11.945], [3.828, 8.836, 5.84], [7.871, 1.099, 12.332], [4.62, 3.964, 6.513], [-0.034, 5.757, 14.848], [4.637, 5.534, 10.7], [10.409, 7.547, 9.648], [3.237, 8.404, 8.359], [6.906, 3.178, 13.376], [4.649, 8.18, 11.717], [6.334, 6.558, 12.597], [4.105, 1.247, 11.04], [7.57, 10.186, 7.657], [9.5, 3.216, 12.71], [2.565, 8.672, 6.884], [9.691, 9.69, 12.186], [9.697, 3.078, 6.815], [8.055, 2.795, 12.275], [5.539, 9.077, 9.568], [4.517, 9.274, 15.341], [2.15, 1.126, 6.284], [9.974, 0.565, 7.722], [9.91, 5.659, 6.691], [6.497, 2.114, 7.044], [3.788, 4.23, 10.188], [7.138, 0.727, 6.474], [8.408, 10.315, 11.51], [8.919, 4.444, 7.163], [8.658, 4.427, 8.782], [4.135, 9.626, 8.987], [7.338, 4.469, 9.697], [5.448, 0.337, 11.479], [10.34, 6.704, 16.191], [6.092, 4.233, 8.659], [3.204, 10.108, 14.801], [2.488, 2.455, 7.18], [8.942, 10.105, 8.54], [6.124, 3.7, 7.116], [1.508, 7.546, 6.401], [8.492, 1.073, 5.629], [7.155, 5.913, 10.296], [8.639, 0.255, 9.99], [9.489, 6.884, 10.765], [3.309, 4.565, 8.646], [6.03, 0.002, 5.528], [0.724, 1.404, 5.551], [2.686, 4.159, 11.412], [3.298, 2.411, 21.576], [5.048, 3.528, 21.857], [-0.199, 4.938, 21.375], [5.041, 4.899, 23.326], [1.314, 6.244, 19.165], [6.833, 0.04, 19.188], [6.892, 5.021, 19.221], [6.801, 0.945, 22.966], [6.799, 10.188, 21.384], [8.525, 9.029, 19.774], [1.547, 10.149, 23.338], [6.78, 3.695, 15.337], [6.796, 7.662, 21.567], [4.996, 9.026, 19.644], [1.665, 8.935, 19.819], [6.979, 3.943, 17.5], [1.816, 0.432, 16.409], [3.216, 0.003, 19.347], [10.254, 4.999, 19.21], [3.699, 5.646, 15.542], [3.286, 4.939, 21.375], [8.513, 2.469, 17.799], [8.552, 3.527, 21.86], [8.545, 4.902, 23.327], [0.176, 0.8, 17.441], [4.999, 4.233, 19.594], [8.554, 10.149, 23.336], [5.049, 10.15, 23.34], [5.046, 8.78, 21.867], [3.16, 5.221, 19.179], [3.295, 10.187, 21.383], [4.829, 9.876, 16.803], [-0.199, 2.412, 21.578], [3.292, 6.19, 22.96], [1.549, 3.529, 21.863], [-0.171, 10.183, 19.272], [-0.2, 10.19, 21.379], [-0.206, 7.664, 21.57], [5.052, 2.092, 23.386], [1.541, 7.342, 23.39], [8.471, 3.688, 19.626], [3.499, 7.077, 18.478], [1.45, 1.025, 19.71], [3.3, 0.942, 22.966], [5.612, 5.382, 15.224], [8.57, 6.238, 19.585], [1.381, 1.4, 14.678], [1.551, 2.092, 23.394], [5.046, 7.34, 23.388], [0.949, 8.442, 10.551], [-0.124, 8.493, 18.132], [6.793, 6.192, 22.956], [6.887, 1.334, 17.698], [6.791, 4.938, 21.371], [5.119, 8.13, 17.87], [8.546, 8.78, 21.863], [-0.2, 0.941, 22.967], [8.751, 0.988, 19.288], [3.476, 4.658, 17.224], [8.495, 7.692, 18.156], [6.802, 2.413, 21.573], [8.542, 7.342, 23.387], [4.92, 1.027, 19.407], [1.711, 3.742, 19.654], [1.544, 8.78, 21.864], [3.294, 7.663, 21.576], [7.028, 9.057, 17.779], [2.45, 9.461, 17.624], [1.545, 4.9, 23.337], [8.55, 2.092, 23.393], [6.46, 6.617, 18.051], [-0.206, 6.194, 22.96], [5.808, 1.116, 13.718], [-0.032, 3.345, 17.944], [2.414, 0.613, 13.512], [1.67, 7.843, 18.257], [4.302, 7.662, 15.755], [0.595, 7.867, 13.243], [5.752, 9.378, 14.32], [7.939, 6.688, 11.594], [5.413, 2.419, 15.494], [1.284, 2.349, 18.556], [4.927, 2.524, 17.709], [1.383, 7.111, 16.521], [9.008, 7.668, 15.984], [0.038, 3.281, 14.618], [2.543, 4.444, 14.291], [7.066, 7.421, 14.608], [8.605, 2.853, 15.782], [2.703, 1.746, 17.582]]}, "run_times": ["melt and quench of 2 cells with the learned potential PET-MAD, 64 runs (162 atoms): 1,917 to 4,628 s each on 4 vCPUs (AMD EPYC, Intel Xeon).", "r²SCAN relaxation, 128 runs (162 atoms): 103 to 1,247 s each on 16 vCPUs (AMD EPYC, Intel Xeon).", "HSE06 single point, 4 runs (162 atoms): 404 to 486 s each on 16 vCPUs (AMD EPYC)."]}